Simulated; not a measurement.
{"formula": "Ga2Al2Sn", "space_group": "P4/mbm", "property": "Mössbauer parameters", "of": {"nucleus": "119Sn"}, "method": {"name": "r²SCAN", "program": "dft", "known_error": "In our tests its isomer shifts missed 27 measured ones by 0.12 mm/s on average, and its splittings were typically a quarter off, and too large for tin(II)."}, "notes": ["The parameters are for atoms at rest. Velocities are for the γ ray of 23.87 keV. The splitting has the sign of eQVzz, for the excited level's tabulated quadrupole moment Q of −132 mb (Stone, IAEA, INDC(NDS)-0833, 2021).", "The isomer shift is against CaSnO₃ or SnO₂, from the density at the nucleus by a straight line that is fitted to the measured shifts of 27 sites. How well it ranks similar crystals hasn't been tested.", "Spin–orbit coupling is left out, which can move the gradients at and beside Sn. In our tests it moved some heavy elements' by next to nothing, and Bi's in Bi₂Se₃ by over half.", "The remaining notes are on the crystal's structure and ground state.", "r²SCAN puts grey tin, the reference for Sn, about 0.1 eV per atom too far below white tin, the metal (against the real difference in Mehl et al., arXiv:2010.07168). So a metal's formation energy can be about 0.1 eV too high for each Sn atom, as our fit to measured intermetallics also finds, with a wide scatter. That changes its energy above the hull only where elemental Sn is a competing phase."], "structure": {"cell": {"a": 7.943, "c": 3.027}, "sites": [["Ga", "4g", 0.1662, 0.6662, 0], ["Al", "4h", 0.3708, 0.8708, 0.5], ["Sn", "2b", 0, 0, 0.5]], "relaxed_in": "r²SCAN", "starting_structure": "a calculated one from the Alexandria database"}, "values": {"sites": {"Sn": {"isomer_shift_mm_per_s": 2.7, "quadrupole_splitting_mm_per_s": 0.5, "Vzz_1e21_V_per_m2": -6.06, "asymmetry": 0, "Vzz_axis": "along c (towards a neighbouring Sn)"}}}, "ground_state": {"method": "r²SCAN", "program": "dft", "energy_above_hull_meV_per_atom": 157, "magnetic_order": "none"}, "notes_on_the_results": {"notes": ["At Sn, a coarser mesh of k-points changes the quadrupole splitting by 0.03 mm/s.", "By Löwdin's projections, Sn's valence shell holds 1.54 s and 2.22 p electrons, of which the p orbital along the axis of Vzz holds 0.79 electrons, and the two across it 0.71 each on average. These counts move charge from anions to cations, so they compare only between sites with like neighbours, and to about 0.03 electron. In our tests an imbalance of under 0.2 electron followed the gradient poorly. In a few test crystals an s electron was worth about +3.6 mm/s of shift, and a p electron −0.4."]}, "run_times": {"this_property": ["r²SCAN single point with electric field gradients (10 atoms, 2,160 k-points): 24 s on 16 vCPUs (Intel Xeon).", "r²SCAN single point with electric field gradients (10 atoms, 960 k-points): 28 s on 4 vCPUs (Intel Xeon).", "r²SCAN single point (10 atoms, 450 k-points): 22 s on 4 vCPUs (Intel Xeon).", "Together these used 9.7 vCPU-minutes."]}}